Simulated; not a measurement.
{"formula": "AgHg2InS4", "space_group": "I-42m", "property": "Seebeck coefficient against doping and temperature", "of": {"carriers": "electrons"}, "method": {"name": "Boltzmann equation at a constant relaxation time, on r²SCAN's bands with spin–orbit coupling and without rVV10", "program": "The DFT code and BoltzTraP2 26.3.1", "known_error": "In our tests on 18 doped crystals with gaps under 1 eV in r²SCAN, it missed 76 measured coefficients by 24 μV/K in the median, and nine in ten by under 100."}, "notes": ["BoltzTraP2 interpolated the bands from 143 k-points that symmetry leaves distinct, and misses further points near the edges by about 3 meV.", "The undoped values hang on the gap, and the coefficient above all on the assumption that electrons and holes have the same relaxation time. At 300 K they hold only for a perfect crystal, since a real one's defects can outnumber so few carriers.", "Each mass is that of one parabolic band with as many electrons and the same conductivity or Seebeck coefficient. Those are of the electrons alone, and count the undoped crystal's own among them.", "The values without an axis are for grains of all orientations side by side.", "While one sign of carrier conducts, the coefficient depends on how the relaxation time changes with energy, and not on its length. The second set of values has scattering in proportion to the density of states, which in doped crystals missed measurements by more, nearly always falling short, and sometimes had the wrong sign.", "Doping only moves the Fermi level in the static crystal's bands, which is crude at 10²¹ per cm³. Phonon drag and polarons are left out, and whether the crystal can be so doped or so heated isn't calculated.", "The remaining notes are on the crystal's structure and ground state.", "r²SCAN+rVV10 puts Cu's and Ag's filled d levels too high, so such a compound's gap is typically 0.6 to 1.1 eV too narrow, and can close."], "caution": "Some of these results are doubtful; see the notes after them.", "values": {"net_doping_per_cm3": [1e+18, 1e+19, 1e+20, 1e+21], "seebeck_coefficient_microvolt_per_K": {"300 K": [-152, -54, null, null], "600 K": [-185, -105, null, null], "900 K": [-128, -134, null, null]}, "seebeck_coefficient_with_scattering_by_density_of_states_microvolt_per_K": {"300 K": [-91, -11, null, null], "600 K": [-137, -35, null, null], "900 K": [-106, -61, null, null]}, "seebeck_coefficient_by_axis_microvolt_per_K": {"a": {"300 K": [-154, -55, null, null], "600 K": [-187, -107, null, null], "900 K": [-130, -136, null, null]}, "c": {"300 K": [-150, -52, null, null], "600 K": [-182, -103, null, null], "900 K": [-125, -131, null, null]}}, "conductivity_over_relaxation_time_1e18_per_ohm_m_s": {"300 K": [0.37, 2.4, null, null], "600 K": [0.47, 2.3, null, null], "900 K": [1.2, 2.3, null, null]}, "conductivity_over_relaxation_time_by_axis_1e18_per_ohm_m_s": {"a": {"300 K": [0.35, 2.3, null, null], "600 K": [0.45, 2.2, null, null], "900 K": [1.2, 2.2, null, null]}, "c": {"300 K": [0.41, 2.6, null, null], "600 K": [0.51, 2.4, null, null], "900 K": [1.3, 2.4, null, null]}}, "undoped_seebeck_coefficient_microvolt_per_K": {"300 K": -338, "600 K": -171, "900 K": -121}, "undoped_seebeck_coefficient_with_scattering_by_density_of_states_microvolt_per_K": {"300 K": -375, "600 K": -171, "900 K": -112}, "undoped_seebeck_coefficient_by_axis_microvolt_per_K": {"a": {"300 K": -352, "600 K": -173, "900 K": -122}, "c": {"300 K": -315, "600 K": -168, "900 K": -118}}, "undoped_conductivity_over_relaxation_time_1e18_per_ohm_m_s": {"300 K": 0.011, "600 K": 0.32, "900 K": 1.2}, "undoped_conductivity_over_relaxation_time_by_axis_1e18_per_ohm_m_s": {"a": {"300 K": 0.01, "600 K": 0.3, "900 K": 1.1}, "c": {"300 K": 0.012, "600 K": 0.35, "900 K": 1.2}}, "undoped_carriers_of_each_sign_per_cm3": {"300 K": 2.4e+16, "600 K": 9.6e+17, "900 K": 4.6e+18}, "fermi_level_above_the_conduction_band_bottom_eV": {"300 K": [0.05, 0.2, null, null], "600 K": [0.02, 0.18, null, null], "900 K": [0.07, 0.16, null, null]}, "conductivity_mass_in_electron_masses": {"300 K": [0.077, 0.12, null, null], "600 K": [0.096, 0.12, null, null], "900 K": [0.13, 0.14, null, null]}, "seebeck_mass_in_electron_masses": {"300 K": [0.062, 0.084, null, null], "600 K": [0.073, 0.089, null, null], "900 K": [0.09, 0.099, null, null]}, "highest_power_factor_over_relaxation_time_1e10_W_per_m_K2_s": {"300 K": 0.86, "600 K": 2.5, "900 K": 5.0}, "doping_at_that_power_factor_per_cm3": {"300 K": 1e+18, "600 K": 9e+18, "900 K": 4e+19}, "seebeck_coefficient_at_that_power_factor_microvolt_per_K": {"300 K": -129, "600 K": -109, "900 K": -88}, "with_a_coefficient_of_at_least_100_microvolt_per_K": {"highest_power_factor_over_relaxation_time_1e10_W_per_m_K2_s": {"900 K": 4.9}, "doping_at_that_power_factor_per_cm3": {"900 K": 3e+19}, "seebeck_coefficient_at_that_power_factor_microvolt_per_K": {"900 K": -101}}, "gap_of_these_bands_eV": 0.24}, "structure": {"cell": {"a": 5.88, "c": 11.528}, "sites": [["Ag", "2a", 0, 0, 0], ["Hg", "4d", 0, 0.5, 0.25], ["In", "2b", 0, 0, 0.5], ["S", "8i", 0.2457, 0.2457, 0.379]], "relaxed_in": "r²SCAN+rVV10", "starting_structure": "a calculated one from the Alexandria database"}, "ground_state": {"method": "r²SCAN+rVV10", "program": "dft", "energy_above_hull_meV_per_atom": 23, "magnetic_order": "none"}, "notes_on_the_results": {"notes": ["The undoped crystal's own electrons and holes change the coefficient by 10 μV/K or more up to 10¹⁸ per cm³ at 600 K and up to 10¹⁹ at 900 K, and the second set's often at heavier doping and lower temperature too. Those values hang on the gap, and on giving electrons and holes the same relaxation time. r²SCAN usually makes a gap too narrow. HSE06 gives these bands a gap of 0.90 eV.", "The bands have a gap of 0.24 eV, against a gap of 0.26 eV without spin–orbit coupling.", "Within 0.3 eV of their bottom, the conduction bands have minima at Γ (one valley).", "A null Seebeck coefficient at one doping is where the Fermi level would lie over 0.5 eV beyond the gap, which wasn't calculated.", "The highest power factor is sought among the dopings of 10¹⁷ to 10²¹ per cm³ that give the coefficient the carriers' own sign, and leave the Fermi level within 0.5 eV of the gap. At 900 K its coefficient is under 100 μV/K in size, so the carriers' own conduction of heat would leave a poor thermoelectric."]}, "run_times": {"this_property": ["r²SCAN single point, 2 runs (8 atoms): 11 s (75 k-points) and 14 s (200 k-points) on 4 vCPUs (AMD EPYC).", "r²SCAN single point with band energies, 3 runs (8 atoms, 147 k-points): from 12 s (bands at 3 k-points) to 31 s (bands at 70 k-points) on 4 vCPUs (AMD EPYC), summing to 57 s.", "r²SCAN+SOC single point with band energies, 4 runs (8 atoms, 5×5×5 k-mesh): from 15 s (bands at 19 k-points) to 27 s (bands at 70 k-points) on 16 vCPUs (AMD EPYC), summing to 80 s.", "BoltzTraP2, band interpolation and Boltzmann transport (8 atoms, 10 bands, 143 irreducible k-points): 8 s on 4 vCPUs (AMD EPYC).", "BoltzTraP2, band interpolation and search for valleys (8 atoms, 10 bands, 143 irreducible k-points): 7 s on 4 vCPUs (AMD EPYC).", "Together these used 28 vCPU-minutes."]}}